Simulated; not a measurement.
{"formula": "La2CoSnO6", "space_group": "C2/m", "property": "effective masses", "method": {"name": "r²SCAN+U without spin–orbit coupling or phonons, as the bare bands' conductivity masses, averaged over each edge's carriers at 300 K", "program": "The DFT code and BoltzTraP2 26.3.1"}, "notes": ["A carrier's mass is the harmonic mean over directions.", "The distance to the next band is the least at one k-point, among the states within 0.1 eV of the edge.", "The masses are averaged over magnetic domains.", "The moments are held in their order, which a real crystal may have lost at 300 K. Another order, even of nearly the same energy, can halve or double a heavy mass.", "Values are capped at 50 mₑ. A heavier mass is only rough, and the interpolation's noise can make it far too light.", "These masses can depend strongly on the U, and with the same U two codes differed by a quarter in one of our tests. Real carriers in such a crystal may hop as small polarons, which are left out.", "The remaining notes are on the crystal's structure and ground state.", "In our tests on oxides, the gap in r²SCAN with a U missed measured ones by 0.5 eV on average, and was about as often too wide as too narrow.", "r²SCAN+U can choose the wrong magnetic order, or give one to a crystal that really has none."], "caution": "Some of these results are doubtful; see the notes after them.", "structure": {"cell": {"a": 9.898, "b": 5.653, "c": 5.701, "beta": 124.74}, "sites": [["La", "4i", 0.2515, 0, 0.7672], ["Co", "2a", 0, 0, 0], ["Sn", "2d", 0, 0.5, 0.5], ["O", "4i", 0.2562, 0, 0.3584], ["O", "8j", 0.0586, 0.2506, 0.8058]], "relaxed_in": "r²SCAN+U (U = 2.3 eV on Co)", "starting_structure": "a calculated one from the Alexandria database"}, "values": {"electron_mass_mₑ": 44, "electron_masses_by_direction_mₑ": {"at 14° from a": 30, "at 14° from the normal to the ab plane": "over 50", "along b": "over 50"}, "electron_density_of_states_mass_mₑ": 18, "effective_density_of_conduction_states_at_300_K_per_cm3": 1.9e+21, "distance_to_the_next_conduction_band_of_its_spin_eV": 0.07, "hole_mass_mₑ": 2.5, "hole_masses_by_direction_mₑ": {"at 9° from a": 2.2, "along b": 2.5, "at 9° from the normal to the ab plane": 3.0}, "hole_density_of_states_mass_mₑ": 2.9, "effective_density_of_valence_states_at_300_K_per_cm3": 1.2e+20, "distance_to_the_next_valence_band_of_its_spin_eV": 0.02}, "ground_state": {"method": "r²SCAN+U", "program": "dft", "energy_above_hull_meV_per_atom": 13, "magnetic_order": "antiferromagnetic"}, "notes_on_the_results": {"notes": ["Electrons: 29.9 mₑ at 14° from a, 51 at 14° from the normal to the ab plane and 64 along b, with a harmonic mean of 43.7. Their density-of-states mass, with all bands and valleys, is 17.9 mₑ. At the edge's own wavevector, the next band of its spin lies 0.75 eV higher. Among the states within 0.1 eV of the edge, that vertical distance falls to about 0.07 eV.", "The magnetic cell is twice as large as the crystal's primitive cell. That folds the bands, so the next band can be the same one, brought from another wavevector."], "on_the_method": {"known_error": "We have no test on magnets or on bands as narrow as its electrons', whose masses depend strongly on the functional and the U, and whose real carriers often hop as small polarons."}}, "run_times": {"this_property": ["r²SCAN+U single point with band energies, 6 runs (20 atoms, 192 k-points, spin-polarised): from 21 s (bands at 1 k-point) to 1.8 min (bands at 320 k-points) on 16 vCPUs (AMD EPYC), summing to 6.2 min.", "BoltzTraP2, band interpolation and Boltzmann transport (20 atoms, 14 bands, 621 irreducible k-points): 10 s on 4 vCPUs (Intel Xeon).", "Together these used 99 vCPU-minutes."]}}